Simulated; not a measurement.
{"formula": "Sr3TeS2", "space_group": "Immm", "property": "point defect", "of": {"defect": "Li on Sr's site", "site": ["Sr", "2a", 0, 0, 0]}, "method": {"name": "r²SCAN+rVV10 supercell at one k-point, searched from several starting structures in PBEsol, corrected for its size, and set against HSE06's band edges", "program": "VASP 6.6.1, with our DFT code for the band edges and the permittivity, and pydefect 0.10.1 for the correction", "known_error": "Twenty-four acceptors' levels were 0.26 eV from measured ones on average, and mostly too deep, and localised holes were up to 0.8 eV too deep; formation energies were 0.5 eV off for Schottky and Frenkel pairs, nearly all in halides, and a like calculation of neutral oxygen vacancies was 0.8 eV off."}, "notes": ["Charges from +1 to −1 were calculated, in a supercell of 48 atoms whose images lie 10.8 Å apart. There, at one mean-value k-point, away from Γ, VASP relaxed eleven defect structures with PBEsol, and then, with r²SCAN+rVV10, the best at each charge that the defect held. A relaxation stops, often at its first step in the second functional, once it is predicted to gain under 4 meV more in the first or 8 meV in the second, and that gain is counted. One that runs out of steps may have up to 50 meV left. The size correction (after Kumagai and Oba) uses a static permittivity of 10.6 to 14.2 by axis. Of two sites it is on the one that is lowest at a charge of −1, by 0.07 eV in PBEsol. Its other charges were started only there, and on another site its levels may differ.", "The remaining notes are on the crystal's structure and ground state.", "The gap in r²SCAN+rVV10 is typically 20 to 30% too narrow, by our tests.", "With spin–orbit coupling a gap in r²SCAN+rVV10 is usually too narrow, so it needn't be nearer the real one than the gap without."], "caution": "Some of these results are doubtful; see the notes after them.", "values": {"host_band_gap_eV": 2.65, "stable_charges": [0, -1], "further_charges_may_be_stable": true, "transition_levels": [{"charges": "0/-1", "above_valence_band_eV": 0.34, "below_conduction_band_eV": 2.31, "kind": "hole localised at the defect"}], "formation_energy_with_fermi_level_at_valence_band_top_eV": {"0": 1.26, "-1": 1.6}, "formation_energy_with_fermi_level_in_mid_gap_eV": 0.28, "growth_for_these_energies": {"favours_the_defect": "most", "chemical_potentials_from_elements_at_0_K_eV": {"Li": -1.82, "Sr": -4.08}, "in_equilibrium_with": ["the phases into which the crystal would decompose, in its place", "elemental Te", "solid SrS from the Materials Project", "solid SrTe from the Materials Project", "solid Li₂S from the Materials Project"]}, "unpaired_electrons": {"0": 1, "-1": 0}, "capture_of_a_carrier": {"charge_before": 0, "captures": "electron", "zero_phonon_line_eV": 2.31, "relaxation_energy_eV": 0.43, "mean_phonon_energy_meV": 22, "huang_rhys_factor": 19.7, "classical_barrier_to_nonradiative_capture_eV": 2.08, "emission_peak_if_radiative_eV": 1.88, "emission_width_at_300_K_eV": 0.36}}, "structure": {"cell": {"a": 4.384, "b": 6.296, "c": 13.246}, "sites": [["Sr", "2a", 0, 0, 0], ["Sr", "4i", 0, 0, 0.3176], ["Te", "2d", 0.5, 0, 0.5], ["S", "4j", 0.5, 0, 0.165]], "relaxed_in": "r²SCAN+rVV10", "starting_structure": "a calculated one from the Alexandria database"}, "ground_state": {"method": "r²SCAN+rVV10", "program": "our DFT code", "energy_above_hull_meV_per_atom": 55, "magnetic_order": "none"}, "notes_on_the_results": {"notes": ["Aligned by the mean electrostatic potential, HSE06's valence-band top lies 0.30 eV below r²SCAN+rVV10's, and its conduction-band bottom 0.19 eV above r²SCAN+rVV10's, whose gap is 2.16 eV with the supercell's settings. These values leave out spin–orbit coupling, which narrows the ground state's gap by 0.10 eV. Unless it is said below, a deep level stays put while those edges move, so its depth changes by that edge's shift.", "At the level (0/−1) the hole is localised on a single Te (one with 1 Li and 5 Sr neighbours). Its energy is taken from the orbital that it empties, in the distorted cell with that orbital filled, since r²SCAN would spread it out, and moves with the valence-band top from r²SCAN to HSE06. It isn't known whether the defect can turn positive, since no starting structure put a second hole into the first one's distortion.", "At a charge of −1, it has 2 S at 2.64 Å and 2 Te at 3.05 to 3.11 Å, where Sr had 4 S at 3.10 Å and 2 Te at 3.15 Å (of which 2 S are now 3.83 Å away), and lies 0.8 Å off the site. At a charge of 0 the defect has the localised hole. 51% of its orbital is on one Te, with 25% in all on two more Te, up to 4.4 Å away. The first Te's bond to Li, of 3.11 Å, shortens by 0.04 Å, and its 5 bonds to Sr, of 3.24 to 3.31 Å, lengthen by between 0.06 and 0.13 Å.", "These energies put the crystal 55 meV per atom above its competing phases of other formulas, so it is taken as level with them, which narrows the chemical potentials' range or fixes them.", "At a charge of 0 the defect can capture an electron from the conduction-band bottom, which frees 2.31 eV. The atoms then move, by 3.1 amu^½ Å in mass-weighted distance, and give 0.43 eV to phonons, so the emission peaks at 1.88 eV. Of that relaxation, 0.21 eV is the correction for the cell's size, mostly for the ions' polarisation beyond it. The motion and its forces are only those within the cell. By the forces that set off that motion, the phonons' mean energy is 22 meV, and so the Huang–Rhys factor is 20. That makes the band 0.23 eV wide at half its height in the cold, and 0.36 eV at 300 K. The two states' parabolas cross 2.1 eV up, which is the classical barrier to capture without light. Any error in HSE06's gap passes into these energies. Stiff modes rule the phonons' mean energy, so the Huang–Rhys factor is a lower bound. In our tests in GaN, this method's emission peaks were 0.15 to 0.9 eV too low.", "With the Fermi level less than 1.05 eV below the conduction-band bottom its energy is below zero, so it would form until it had pushed the Fermi level back. No growth is in equilibrium with so unstable a crystal. Its own atoms' chemical potentials are on average 0.06 eV higher than those that are used, and one element's may be many times that, which would shift the formation energies, but not the levels.", "Only the nearest neighbours are listed, so longer bonds may be left out. HSE06 often makes so wide a gap too narrow, by a few tenths of an eV or, in the widest, by over 2 eV, so levels may lie further from one edge or both than is given, and one just inside the true gap may be missed. The edges' error also passes into the formation energies of charged states, and of those with a shallow or localised carrier."]}, "run_times": {"this_property": ["Our DFT code, r²SCAN single point, 2 runs (6 atoms): 6 s (48 k-points) and 10 s (192 k-points) on 4 vCPUs (AMD EPYC).", "Our DFT code, r²SCAN single point with band energies, 3 runs (6 atoms): from 8 s (48 k-points, bands at 24 k-points) to 13 s (48 k-points, bands at 78 k-points) on 4 vCPUs, summing to 31 s.", "Our DFT code, HSE06 single point with band energies (6 atoms, 48 k-points, bands at 2 k-points): 45 s on 16 vCPUs (Intel Xeon).", "Our DFT code, r²SCAN DFPT Γ-point phonons, permittivity and Born charges with their ground state (6 atoms, 72 k-points, further k-points of its own for the field's response): 37 s on 16 vCPUs (Intel Xeon).", "pydefect, finite-size charge corrections, 20 runs: 2 to 4 s each on 4 vCPUs (AMD EPYC), summing to 57 s.", "Its runs, timed or not, include those on the perfect crystal, and any on an element, but not those behind its hull of competing phases."]}}